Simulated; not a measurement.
{"formula": "FeCoP", "space_group": "Pnma", "property": "Raman spectrum", "method": {"name": "harmonic modes at Γ, from force constants by displacements in r²SCAN", "program": "The DFT code, with our own scripts for the modes and their symmetries", "known_error": "In our tests on 8 metals, half of 23 measured Raman lines were met within 2.1%, but three were 13 to 15% off."}, "notes": ["Only a few kinds of bond are examined in naming a mode's motion, so it may also stretch others.", "The lines' areas aren't calculated.", "Scattering by magnons is left out.", "The k-points can move a metal's low modes far: in our tests a denser mesh raised one by half in one metal, and made a large imaginary one real in another.", "The remaining notes are on the crystal's structure and ground state.", "r²SCAN can give a metal moments that are too large, or that the real one lacks, and can choose the wrong order."], "caution": "Some of these results are doubtful; see the notes after them.", "structure": {"cell": {"a": 5.761, "b": 3.473, "c": 6.454}, "sites": [["Fe", "4c", 0.035, 0.25, 0.1608], ["Co", "4c", 0.1389, 0.25, 0.5655], ["P", "4c", 0.2613, 0.25, 0.8775]], "relaxed_in": "r²SCAN", "starting_structure": "a calculated one from the Materials Project"}, "values": {"lines_allowed_by_symmetry": 18, "strongest_line_cm-1": null, "strongest_line_percent_of_area": null, "strongest_line_efficiency_1e-9_per_cm_per_sr": null, "total_efficiency_1e-9_per_cm_per_sr": null, "lines": [{"frequency_cm-1": 178, "symmetry": "Ag", "kinetic_energy_and_motion": "Fe 40%, Co 30%, P 30%"}, {"frequency_cm-1": 187, "symmetry": "B2g", "kinetic_energy_and_motion": "Fe 88%"}, {"frequency_cm-1": 202, "symmetry": "B1g", "kinetic_energy_and_motion": "Fe 88%"}, {"frequency_cm-1": 203, "symmetry": "B2g", "kinetic_energy_and_motion": "Fe 90%"}, {"frequency_cm-1": 204, "symmetry": "Ag", "kinetic_energy_and_motion": "Fe 86%"}, {"frequency_cm-1": 207, "symmetry": "Ag", "kinetic_energy_and_motion": "Co 54%, Fe 44%"}, {"frequency_cm-1": 216, "symmetry": "B3g", "kinetic_energy_and_motion": "Fe 83%"}, {"frequency_cm-1": 242, "symmetry": "B3g", "kinetic_energy_and_motion": "Co 48%, P 36%, Fe 17%"}, {"frequency_cm-1": 255, "symmetry": "B1g", "kinetic_energy_and_motion": "Co 50%, P 46%"}, {"frequency_cm-1": 256, "symmetry": "B2g", "kinetic_energy_and_motion": "Co 89%"}, {"frequency_cm-1": 268, "symmetry": "Ag", "kinetic_energy_and_motion": "Co 59%, P 28%"}, {"frequency_cm-1": 320, "symmetry": "B2g", "kinetic_energy_and_motion": "Co 87%"}, {"frequency_cm-1": 361, "symmetry": "Ag", "kinetic_energy_and_motion": "P 61%, Co 23%, Fe 17%; stretches Fe–P"}, {"frequency_cm-1": 384, "symmetry": "B2g", "kinetic_energy_and_motion": "P 86%; stretches Fe–P"}, {"frequency_cm-1": 398, "symmetry": "B1g", "kinetic_energy_and_motion": "P 54%, Co 39%; stretches Co–P and Fe–P"}, {"frequency_cm-1": 400, "symmetry": "B3g", "kinetic_energy_and_motion": "P 59%, Co 41%; stretches Co–P"}, {"frequency_cm-1": 464, "symmetry": "Ag", "kinetic_energy_and_motion": "P 72%, Co 27%; stretches Co–P"}, {"frequency_cm-1": 481, "symmetry": "B2g", "kinetic_energy_and_motion": "P 92%; stretches Co–P"}], "optical_modes_by_where_symmetry_allows_them": {"Raman": "6Ag + 3B1g + 6B2g + 3B3g", "infrared": "5B1u + 2B2u + 5B3u", "neither Raman nor infrared": "3Au"}}, "ground_state": {"method": "r²SCAN", "program": "dft", "energy_above_hull_meV_per_atom": 0, "magnetic_order": "ferromagnetic"}, "notes_on_the_results": {"notes": ["In r²SCAN the crystal has no gap, so any laser would be in resonance.", "A separate calculation of its harmonic spectrum, by frozen waves, found no imaginary mode at its own wavevectors."]}, "run_times": {"this_property": ["r²SCAN finite-difference Γ-point phonons with their ground state (12 atoms, 720 k-points, spin-polarised): 19 min on 16 vCPUs (AMD EPYC)."]}}